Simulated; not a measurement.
{"formula": "NaCa2TcN4", "space_group": "Pmn2_1", "property": "effective masses", "method": {"name": "r²SCAN without spin–orbit coupling or phonons, as the bare bands' conductivity masses, averaged over each edge's carriers at 300 K", "program": "The DFT code and BoltzTraP2 26.3.1", "known_error": "We have no test on bands as narrow as its holes', whose masses depend strongly on the functional, and whose real carriers often hop as small polarons, while in our tests the electrons' masses of 12 semiconductors were 8% off HSE06's."}, "notes": ["A carrier's mass is the harmonic mean over directions.", "The distance to the next band is the least at one k-point, among the states within 0.1 eV of the edge.", "Coordinates of k are in the reciprocal axes of the conventional cell.", "The remaining notes are on the crystal's structure and ground state.", "The gap in r²SCAN is typically 20 to 30% too narrow, by our tests."], "structure": {"cell": {"a": 7.977, "b": 6.236, "c": 5.169}, "sites": [["Na", "2a", 0, 0.1735, 0], ["Ca", "4b", 0.2432, 0.3088, 0.5002], ["Tc", "2a", 0, 0.8213, 0.4477], ["N", "2a", 0, 0.1021, 0.5374], ["N", "2a", 0, 0.8171, 0.1053], ["N", "4b", 0.1951, 0.6852, 0.5352]], "relaxed_in": "r²SCAN", "starting_structure": "a calculated one from the Alexandria database"}, "values": {"electron_mass_mₑ": 2.1, "electron_masses_by_direction_mₑ": {"along b": 1.9, "along c": 2.1, "along a": 2.6}, "electron_density_of_states_mass_mₑ": 3.4, "effective_density_of_conduction_states_at_300_K_per_cm3": 1.6e+20, "conduction_bottom_at": "zone-boundary point k = (0.5, 0.5, 0.5)", "distance_to_the_next_conduction_band_eV": 0.0, "hole_mass_mₑ": 5.7, "hole_masses_by_direction_mₑ": {"along a": 4.2, "along c": 5.6, "along b": 9.3}, "hole_density_of_states_mass_mₑ": 13, "effective_density_of_valence_states_at_300_K_per_cm3": 1.2e+21, "valence_top_at": "zone-boundary point k = (0.5, 0, 0.5)", "distance_to_the_next_valence_band_eV": 0.0}, "ground_state": {"method": "r²SCAN", "program": "dft", "energy_above_hull_meV_per_atom": 0, "magnetic_order": "none"}, "notes_on_the_results": {"notes": ["Two bands meet at the conduction bottom, to within 5 meV.", "Two bands meet at the valence top, to within 5 meV."]}, "run_times": {"this_property": ["r²SCAN single point with band energies, 3 runs (16 atoms, 36 k-points): from 7 s (bands at 1 k-point) to 24 s (bands at 19 k-points) on 4 vCPUs (Intel Xeon), summing to 53 s.", "r²SCAN single point with band energies, 4 runs (16 atoms, 36 k-points): from 22 s (bands at 275 k-points) to 32 s (bands at 247 k-points) on 16 vCPUs (Intel Xeon), summing to 1.8 min.", "BoltzTraP2, band interpolation and Boltzmann transport (16 atoms, 10 bands, 546 irreducible k-points): 16 s on 4 vCPUs (AMD EPYC).", "Together these used 34 vCPU-minutes."]}}